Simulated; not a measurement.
{"formula": "Zr2Ti3Bi2", "space_group": "C2/m", "property": "orbital make-up of the electronic states", "method": {"name": "r²SCAN, with Löwdin's projections of the states", "program": "our DFT code", "known_error": "In our tests on 61 crystals, our DFT code and VASP agreed within 0.05 eV on a centre and 1 point on a share nine times in ten, but another choice of orbitals often changes a share by 10 to 60% of itself, and typically moves a centre by 0.1 eV, or by 0.3 for an early metal's d and 0.7 for a metal's p."}, "notes": ["Our DFT code projects the states on free atoms' orbitals, made orthogonal by Löwdin's method, and our own script averages over energy, so counts and shares are approximate.", "A shell's centre is the mean energy of the middle 80% of its filled states, over all its element's atoms, and its marks are the means around their 10% and 90% points. Its count includes its share of the bonds, so a formally empty shell has one too.", "Energies are from the Fermi level, and states are counted down to −17 eV. A shell may have gaps between its marks, so its centre is a mean and needn't be a level. Weight in a distant band can pull a mark far out, and the centre too.", "Densities of states are of both spins, and are converged to about 5%, except beside narrow peaks and in dips. Those at the Fermi level are averaged over about 0.1 eV, so beside a steep edge they take in its tail.", "The rest of the states lies in shells that aren't named, such as most elements' outer s, or in no orbital, as between the atoms. Most metals' empty p shells aren't projected on, so their neighbours' counts and shares take in part of that weight.", "These states are calculated without spin–orbit coupling, which would split Bi 6p.", "The remaining notes are on the crystal's structure and ground state.", "r²SCAN can give a metal moments that are too large, or that the real one lacks, and can choose the wrong order."], "caution": "The crystal's structure or ground state is in some doubt; see the notes after the results.", "structure": {"cell": {"a": 10.845, "b": 3.914, "c": 7.545, "beta": 107.75}, "sites": [["Zr", "4i", 0.4091, 0, 0.2645], ["Ti", "2a", 0, 0, 0], ["Ti", "4i", 0.1227, 0, 0.4416], ["Bi", "4i", 0.3171, 0, 0.8098]], "relaxed_in": "r²SCAN", "starting_structure": "a calculated one from the Alexandria database"}, "values": {"filled_shells": {"Zr 4d": {"electrons_per_atom": 3.2, "centre_eV": -1.59, "lower_mark_eV": -4.2, "upper_mark_eV": -0.5}, "Ti 3d": {"electrons_per_atom": 2.9, "centre_eV": -1.29, "lower_mark_eV": -3.5, "upper_mark_eV": -0.4}, "Bi 6s": {"electrons_per_atom": 1.6, "centre_eV": -11.8, "lower_mark_eV": -12.4, "upper_mark_eV": -9.7}, "Bi 6p": {"electrons_per_atom": 3.8, "centre_eV": -3.52, "lower_mark_eV": -5.1, "upper_mark_eV": -1.5}}, "states_at_the_fermi_level_per_eV_per_atom": 0.45, "mean_states_per_eV_per_atom_in_ranges_from_the_fermi_level": {"−1.5 to 0 eV": 1.09, "−0.3 to 0 eV": 0.49, "0 to 0.3 eV": 0.61, "0 to 1.5 eV": 0.91}, "shares_at_the_fermi_level_percent": {"Ti 3d": 64, "Zr 4d": 25, "Bi 6p": 5, "Bi 6s": 1, "the rest": 5}, "states_at_the_fermi_level_per_eV_per_atom_of_its_element": {"Zr 4d": 0.39, "Ti 3d": 0.67, "Bi 6s": 0.009, "Bi 6p": 0.077}}, "ground_state": {"method": "r²SCAN", "program": "our DFT code", "energy_above_hull_meV_per_atom": 78, "magnetic_order": "antiferromagnetic"}, "notes_on_the_results": {"notes": ["Within 1.5 eV of the Fermi level the density of states, per eV and atom and averaged over about 0.1 eV, is highest (1.50) at −0.70 eV. It stays above half of that from −1.73 to −0.38 eV, which reaches beyond those 1.5 eV. Within 1.5 eV of the Fermi level it is lowest (0.43) at −0.05 eV.", "The remaining notes are on the crystal's structure and ground state.", "In its magnetic order, a distortion shifts atoms by up to 0.02 Å, which is averaged out in the structure that is given."]}, "run_times": {"this_property": ["Our DFT code, r²SCAN single point with density of states (14 atoms, 175 k-points, 1,170-point k-mesh for the density of states, spin-polarised): 4.0 min on 16 vCPUs (Intel Xeon)."]}}